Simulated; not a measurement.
{"formula": "TiMo3As4", "space_group": "Pm", "property": "orbital make-up of the electronic states", "method": {"name": "r²SCAN, with Löwdin's projections of the states", "program": "our DFT code", "known_error": "In our tests on 61 crystals, our DFT code and VASP agreed within 0.05 eV on a centre and 1 point on a share nine times in ten, but another choice of orbitals often changes a share by 10 to 60% of itself, and typically moves a centre by 0.1 eV, or by 0.3 for an early metal's d and 0.7 for a metal's p."}, "notes": ["Our DFT code projects the states on free atoms' orbitals, made orthogonal by Löwdin's method, and our own script averages over energy, so counts and shares are approximate.", "A shell's centre is the mean energy of the middle 80% of its filled states, over all its element's atoms, and its marks are the means around their 10% and 90% points. Its count includes its share of the bonds, so a formally empty shell has one too.", "Energies are from the Fermi level, and states are counted down to −17 eV. A shell may have gaps between its marks, so its centre is a mean and needn't be a level. Weight in a distant band can pull a mark far out, and the centre too.", "Densities of states are of both spins, and are converged to about 5%, except beside narrow peaks and in dips. Those at the Fermi level are averaged over about 0.1 eV, so beside a steep edge they take in its tail.", "The rest of the states lies in shells that aren't named, such as most elements' outer s, or in no orbital, as between the atoms. Most metals' empty p shells aren't projected on, so their neighbours' counts and shares take in part of that weight."], "values": {"filled_shells": {"Ti 3d": {"electrons_per_atom": 2.9, "centre_eV": -2.3, "lower_mark_eV": -6.3, "upper_mark_eV": -0.4}, "Mo 4d": {"electrons_per_atom": 5.4, "centre_eV": -2.87, "lower_mark_eV": -6.8, "upper_mark_eV": -0.7}, "As 4s": {"electrons_per_atom": 1.5, "centre_eV": -11.92, "lower_mark_eV": -13.2, "upper_mark_eV": -8.6}, "As 4p": {"electrons_per_atom": 3.5, "centre_eV": -4.17, "lower_mark_eV": -6.3, "upper_mark_eV": -2.0}}, "states_at_the_fermi_level_per_eV_per_atom": 0.61, "mean_states_per_eV_per_atom_in_ranges_from_the_fermi_level": {"−1.5 to 0 eV": 0.55, "−0.3 to 0 eV": 0.5, "0 to 0.3 eV": 0.59, "0 to 1.5 eV": 0.8}, "shares_at_the_fermi_level_percent": {"Mo 4d": 62, "Ti 3d": 20, "As 4p": 13, "As 4s": 1, "the rest": 4}, "states_at_the_fermi_level_per_eV_per_atom_of_its_element": {"Ti 3d": 1.0, "Mo 4d": 1.01, "As 4s": 0.015, "As 4p": 0.15}}, "structure": {"cell": {"a": 6.033, "b": 3.415, "c": 6.399, "beta": 90.41}, "sites": [["Ti", "1a", 0, 0, 0], ["Mo", "1a", 0.4919, 0, 0.1296], ["Mo", "1b", 0.4795, 0.5, 0.4985], ["Mo", "1b", 0.976, 0.5, 0.6321], ["As", "1a", 0.1842, 0, 0.3925], ["As", "1a", 0.6826, 0, 0.745], ["As", "1b", 0.3007, 0.5, 0.8798], ["As", "1b", 0.7909, 0.5, 0.2393]], "relaxed_in": "r²SCAN", "starting_structure": "a calculated one, made by putting other elements into a structure from the Materials Project or the Crystallography Open Database and relaxing it with the learned potential PET-OMat"}, "ground_state": {"method": "r²SCAN", "program": "our DFT code", "energy_above_hull_meV_per_atom": 26, "magnetic_order": "none"}, "notes_on_the_results": {"notes": ["Within 1.5 eV of the Fermi level the density of states, per eV and atom and averaged over about 0.1 eV, is highest (1.02) at +0.90 eV. Within 1.5 eV of the Fermi level it is lowest (0.23) at −0.55 eV."]}, "run_times": {"this_property": ["Our DFT code, r²SCAN single point with density of states (8 atoms, 360 k-points, 2,299-point k-mesh for the density of states): 37 s on 16 vCPUs (AMD EPYC)."]}}